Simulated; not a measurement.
{"step": "Cu(dmap)2* → Cu(CH3N(CH3)CH2CH(CH2)O)(dmap)* + H*", "covered_by": "Al*, 29 in the cell, or 15.9 a nm²", "abbreviations": {"dmap": "1-dimethylamino-2-propoxide, C5H12NO"}, "face": "θ-CuAl₂(001)", "about": "Part of a network of reactions for the thermal atomic layer deposition of CuAl2 on itself. The slab was cut from the crystal at rev-vdW-DF2's lattice (a = 6.044, c = 4.870 Å), and is 7.1 Å thick, with its lowest 55% of atoms held and Al outermost. In rev-vdW-DF2 it had the lowest surface energy of 29 endings of 9 low-index faces that aren't polar, each in its smallest cell, at chemical potentials midway between those of the film's equilibria with its two neighbouring solids. In rev-vdW-DF2's tests of this slab with Cl, CO and an adatom, a finer k-mesh than the energies' moved an energy of adsorption by up to 0.07 eV (5.8%), a wider cell (where the site was the same) by 0.02 eV (1.8%), and more held layers by 0.10 eV (8.0%), where the percentages are of those energies' mean size. The film is taken to be this form of the crystal, though it may grow in another, or be amorphous.", "method": "Plane-wave PAW DFT in our DFT code. rev-vdW-DF2 made the structures and vibrations, from starts that learned potentials proposed, and r²SCAN+rVV10, optB88-vdW and RPBE are single points on those structures. optB88-vdW is close kin to rev-vdW-DF2, so their agreement shows little. RPBE has no dispersion, so it binds large fragments too weakly, to the slab and to each other. A star marks what is adsorbed. Energies are electronic, with no zero-point energy unless they say so. PET-MAD ran with D3 dispersion. The slab is Al80Cu30, with its lowest 60 atoms held, in a cell of 1.83 nm² by 30 Å, with a dipole correction. Its k-mesh is 2×2 shifted for structures and 3×3 for energies, which are extrapolated from a Gaussian smearing of 0.2 eV. Each energy had a search for lower electronic states. rev-vdW-DF2's also tested for a magnet, and the other methods have spin only where it found one. In a bond or a structure the slab's atoms are marked (s) and the layer's (l), and z is from the slab's highest atom under the layer alone. Atoms count as bonded within 1.22 times the sum of their covalent radii plus 0.1 Å, and hollows of different stacking aren't told apart. Wavenumbers are with the slab held still, so by the reduced mass the stretch of a bond to one of its atoms is too low, by up to about half where that atom is much the lighter. The layer is held still too, so the stretch of a heavy atom's bond to one of its light atoms can be several times too low. The layer serves as the surface. Its atoms stay near their places in the lowest arrangement found in which all touch the slab, and none of the slab's moves by over about 1.8 Å. Each energy is taken against that layer alone. Whatever the equation names is added to the whole layer. Whether such a layer would form, or last at a process's temperature, isn't tested here. Each reactant and product is at its lowest found, in a cell of its own with the whole layer.", "the_layer_alone_in_rev-vdW-DF2": {"copies_by_their_bonds": {"Al to 4 Al and 1 Cu": 9, "Al to 2 Al": 7, "Al to 1 Al": 7, "no bond to the slab": 3, "Al to 3 Al": 2, "Al to 3 Al and 1 Cu": 1}, "contacts_of_bonding_length_between_copies": {"Al–Al": 73}}, "search": "The learned potential PET-MAD began 18 scans and 40 guesses with the bonds half made, and refined the lowest. DFT tried 1 of its lowest paths, and a lower one may exist. Moves between sites are taken to be faster than the step.", "known_errors": ["Against 15 barriers of small molecules on Ru, Rh, Ir and NiAl, derived from measurements (three are those of functionals that match molecular beams, one of them RPBE), the mean absolute error was 0.41 eV (46% of the mean size) in rev-vdW-DF2, 0.50 (55%) in r²SCAN+rVV10, 0.35 (39%) in optB88-vdW and 0.16 (18%) in RPBE. On average rev-vdW-DF2 put the 7 from the gas 0.56 eV (77%) too low, the 5 splittings on the surface 0.29 eV (31%) too low and the 3 recombinations 0.28 eV (22%) too high. In rev-vdW-DF2, 29 differences between them of over 0.2 eV (0.87 on average) were 58% off, and 86% had the right sign. So rev-vdW-DF2 missed our pass mark (0.2 eV and 25%, with differences under 50% off and 85% right in sign). RPBE met it. Trends between faces are barely tested. No measured case had a halogen, a precursor or a large ligand, or was on Mo or a silicide.", "In all 26 whole reactions that were checked against tabulated enthalpies (of metal halides, carbonyls and RuO₄), all four methods put the way from the gaseous precursor to the film too far uphill, by a mean 1.6 to 1.9 eV a molecule (47% to 57% of the mean size). Their spread doesn't show this error, and how it's shared among the steps is unknown.", "That check is of clean faces. Among spectators only two values were checked, water's binding among O on Ru and CO's barrier to burning among O on Rh (with 0.44 of a layer, against the measured 0.5), and the mean absolute error was 0.18 eV (20% of the mean size) in rev-vdW-DF2, 0.33 (37%) in r²SCAN+rVV10, 0.18 (21%) in optB88-vdW and 0.27 (30%) in RPBE. These are too few for a pass.", "A lower arrangement may exist. A fragment that is no step's reactant has seldom had such a start.", "Of 161 random states and tops on covered faces, a search twice as long from another seed found one lower by over 0.1 eV for 29 (18%), by 1.12 eV at most, and only a higher one for 25. It found one for 1 of the 2 that had none.", "In 14 random cases with no spin in the narrower cells, VASP's r²SCAN+rVV10 gave the saddles' heights over their two ends within 0.008 eV of this program's on average (1.0% of their mean size), and 0.04 eV at worst."], "outcome": "On the lowest proposed path DFT couldn't converge this step's saddle, so the barrier is only an estimate, which may be too high or too low. The top is no stationary point: DFT relaxed it with its reacting coordinates held where PET-MAD's path was highest, and with springs on any other bond within the adsorbate that was about to part. ", "top_above_the_reactants_eV": {"clean": {"rev-vdW-DF2": 1.85, "r²SCAN+rVV10": 1.95, "optB88-vdW": 1.85, "RPBE": 1.78}}, "top_above_the_free_molecule_eV": {"clean": {"rev-vdW-DF2": -2.99, "r²SCAN+rVV10": -3.1, "optB88-vdW": -3.16, "RPBE": -0.86}}, "in_rev-vdW-DF2": {"apart": {"Cu(dmap)2*": "Cu to 4 Al; O to 1 Al (×2)"}, "at_the_top": {"bonds_to_the_slab_Å": {"Cu1–Al(l)": [2.48, 2.69, 2.81], "O8–Al(l)": [1.78], "H24–Al(l)": [1.79, 1.98], "O27–Al(l)": [1.76]}, "own_bonds_Å": {"C2–C6": 1.52, "C6–O8": 1.42, "C6–C9": 1.53, "Cu1–N12": 2.2, "C9–N12": 1.48, "N12–C13": 1.47, "N12–C17": 1.48, "C21–C25": 1.53, "C25–O27": 1.41, "C25–C28": 1.54, "Cu1–N31": 2.2, "C28–N31": 1.48, "N31–C32": 1.48, "N31–C36": 1.47}, "bader_charge_e": -2.46, "bader_charges_e": {"Cu1": 0.04, "C2": 0.03, "C6": 0.53, "O8": -1.33, "C9": 0.31, "N12": -0.94, "C13": 0.28, "C17": 0.31, "C21": -0.44, "C25": 0.57, "O27": -1.34, "C28": 0.28, "N31": -0.93, "C32": 0.28, "C36": 0.31}, "work_function_eV": {"the_layer_alone": 4.29, "with_it": 3.29}, "wavenumbers_cm-1": "1316i 44 52 61 67 83 95 106 116 135 140 147 162 163 178 188 198 206 222 232 250 287 292 299 313 326 342 362 370 413 438 448 459 474 488 507 521 532 570 682 706 831 846 864 866 903 920 937 962 985 997 1008 1009 1046 1057 1062 1067 1081 1083 1115 1115 1145 1149 1158 1170 1218 1227 1254 1257 1273 1296 1304 1324 1331 1345 1352 1355 1378 1381 1393 1406 1415 1417 1422 1424 1426 1429 1434 1439 1443 1444 1447 1455 1467 2837 2847 2851 2864 2866 2872 2875 2880 2885 2928 2935 2965 2965 2970 2994 3005 3008 3011 3012 3017 3024 3066 3079"}}, "notes": ["Cu(dmap)2* is bound differently on the clean face (Cu to 4 Al and 1 Cu; O to 1 Al; N to 1 Al; O to 2 Al), so the two faces' values are of unlike states."], "doubts": ["Some of these results are doubtful; see the notes after them."], "notes_on_the_results": {"doubts": ["In rev-vdW-DF2 1 of 4 starts of Cu(dmap)2* didn't stay as they were. The lowest of those moved an atom of the surface by 1.7 Å, 0.04 eV above the given state.", "Cu(dmap)2* on the clean face is 0.27 eV higher in rev-vdW-DF2 in the lowest pose found with no bond past the usual limit.", "The top moves an atom of the slab or the layer by 1.72 Å, so it doesn't simply lie on the face as that was cut."]}, "run_times": ["a search for a fragment's layers with the learned potential PET-MAD (140 atoms): 4,751 s on 16 vCPUs (AMD EPYC).", "anneals by molecular dynamics, and relaxations with a learned potential, and not DFT (139 atoms): 157 s on one shared H100.", "relaxations with a learned potential, and not DFT (139 atoms): 3 s on one shared H100.", "rev-vdW-DF2 relaxation of a slab in our DFT code, 5 runs (139 atoms): 76 to 378 s each on 16 vCPUs (AMD EPYC, Intel Xeon).", "rev-vdW-DF2 single point on a slab in our DFT code, with a search for lower electronic states, 2 runs (139 atoms): 48 to 547 s each on 16 vCPUs (AMD EPYC, Intel Xeon).", "a search for a fragment's poses with the learned potential PET-MAD (178 atoms): 3,644 s on 16 vCPUs (AMD EPYC).", "a search for a step's saddles with the learned potential PET-MAD, 2 runs (178 atoms): 3,837 to 5,086 s each on 16 vCPUs (Intel Xeon).", "rev-vdW-DF2 search for a saddle and its ends in our DFT code, with the learned potential PET-MAD choosing the steps (178 atoms): 2,529 s on 16 vCPUs (Intel Xeon).", "a run of our DFT code that needed more memory, 2 runs (139 to 178 atoms): 433 to 493 s each on 16 vCPUs (Intel Xeon).", "rev-vdW-DF2 single point on a slab in our DFT code, with a search for lower electronic states, 2 runs (139 to 178 atoms): 211 to 492 s each on 32 vCPUs (Intel Xeon).", "r²SCAN+rVV10 single point on a slab in our DFT code, with a search for lower electronic states, 2 runs (139 to 178 atoms): 388 to 397 s each on 16 vCPUs (AMD EPYC, Intel Xeon).", "optB88-vdW single point on a slab in our DFT code, with a search for lower electronic states, 2 runs (139 to 178 atoms): 80 to 87 s each on 16 vCPUs (AMD EPYC).", "RPBE single point on a slab in our DFT code, with a search for lower electronic states, 2 runs (139 to 178 atoms): 86 to 186 s each on 16 vCPUs (AMD EPYC, Intel Xeon).", "rev-vdW-DF2 force constants of an adsorbate by finite differences in our DFT code, 7 runs (178 atoms): 1,039 to 2,429 s each on 16 vCPUs (AMD EPYC, Intel Xeon)."]}